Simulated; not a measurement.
{"formula": "DyH2", "space_group": "Fm-3m", "property": "Bader charges", "method": {"name": "r²SCAN, with Bader's analysis of the density", "program": "our DFT code", "known_error": "In our tests on ten compounds of lanthanides with 4f in the core, our DFT code's charge on the lanthanide was 0.03 to 0.08 e higher than VASP's, and no other element's differed by more."}, "notes": ["A Bader charge is not an oxidation state: in a salt it's usually smaller, and in an alloy it also counts how the atoms share the space.", "Our own script averages the atoms' charges, and gives any maximum of the density on a bond between two like atoms of a non-metal or metalloid to those atoms.", "Electrons between the atoms, as in an electride, count as an atom's unless the density has a maximum there.", "The remaining notes are on the crystal's structure and ground state.", "Dy is calculated as trivalent, with its 4f electrons held in the core, so their moment and levels are left out. Its PAW file is pslibrary's, regenerated with an added f projector that was set by agreement with VASP."], "structure": {"cell": {"a": 5.181}, "sites": [["Dy", "4a", 0, 0, 0], ["H", "8c", 0.25, 0.25, 0.25]], "relaxed_in": "r²SCAN", "starting_structure": "a measured one from the Crystallography Open Database"}, "values": {"mean_charges_e": {"Dy": 1.64, "H": -0.82}, "mean_basin_volumes_Å3": {"Dy": 17.0, "H": 8.9}}, "ground_state": {"method": "r²SCAN", "program": "our DFT code", "energy_above_hull_meV_per_atom": 0, "magnetic_order_without_4f_moments": "none"}, "run_times": {"this_property": ["Our DFT code, r²SCAN single point with Bader charges (3 atoms, 18×18×18 k-mesh): 4 s on 4 vCPUs (AMD EPYC)."]}}